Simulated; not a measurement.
{"series": "The residual resistivity of nitrides with Mo on sites of the other element, about 12 for each 100 of all the crystal's sites", "what_changes": "the host", "about": "These values are gathered from the members' own records, and the series may have further members that aren't given here. A pair of members is compared in the methods that have both. The methods disagree on it if two put it in opposite orders, each by more than any stated margin, and it's otherwise too close to tell if one is within that margin. Signs are counted likewise. A percentage is null where the mean size is within the margin. Agreement between methods doesn't show that they're right.", "quantities": [{"quantity": "the residual resistivity, in µΩ·cm", "methods_and_checks": ["The Kubo–Greenwood formula on plane-wave DFT in VASP, with our own extrapolation from an added scattering rate η to none, in three random supercells of about 200 sites, with their atoms at rest after relaxations by a learned potential and then PBEsol. The cells' scatter leaves a value unsure by several per cent or more, in all the methods alike, so close members' order is unsure. We didn't calculate whether a crystal would hold so much disorder. We compared about 680 of our results with about 3 defects for each 100 sites, in PBEsol, with the dilute limit by another method and program, which they needn't match exactly. In hosts with ample carriers, about 530 defects with no spin gave a median of 0.99 times that limit, with four fifths between 0.78 and 1.22 times, and all between 0.3 and 2.5. Another 70 weak scatterers, whose limit is under 5 µΩ·cm, gave 0.8 to 2.3 times, and 34 that were run with spin 0.2 to 1.9. In semimetals and other hosts with few carriers, 46 gave 0.1 to 3.3 times. That leaves out the cases that we call unresolved and ten whose guests lay in another place, and no larger amount was compared. The functionals share these errors, so their spread is no bound on them. This method narrowly passed its lab check on crystals. r²SCAN (or PBEsol, for three with moments) was off by a factor of 1.32 on average, where our limit for passing is 1.35, against the measured residual resistivities of 21 crystals with 2 to 26% of vacancies or solutes. It gave 0.6 to 1.3 times the measured value, but 3.5 times for one nitride whose perfect crystal is unstable. It put in the right order all ten pairs that differ only in amount, and whose measured values differ by over 20%. None had interstitials or exchanged atoms, and none was of NiAl, TiN, Ru, Mo, Rh or Ir."], "members": [{"member": "HfN (rock salt), with 12.0 for each 100 of all its sites, which is 24% of its Hf sites", "note": "Above about 300 µΩ·cm, localisation and the functionals' too small gaps matter, so the true value may be far higher. The methods differ by over 30%.", "r²SCAN": 325.0, "PBEsol": 250.0, "LDA": 243.0}, {"member": "Ta2N (anti-CdI2 type), with 12.1 for each 100 of all its sites, which is 18% of its Ta sites", "r²SCAN": 42.9, "PBEsol": 41.3, "LDA": 40.7}, {"member": "TiN (rock salt), with 12.0 for each 100 of all its sites, which is 24% of its Ti sites", "r²SCAN": 120.0, "PBEsol": 104.0, "LDA": 102.0}, {"member": "ZrN (rock salt), with 12.0 for each 100 of all its sites, which is 24% of its Zr sites", "r²SCAN": 256.0, "PBEsol": 201.0, "LDA": 197.0}], "agreement": {"margin": 2.0, "all methods": {"on_each_member's_sign": {"agree": 4, "disagree": 0}, "on_each_pair's_order": {"agree": 6, "disagree": 0}}, "PBEsol against r²SCAN": {"on_each_member's_sign": {"agree": 4, "disagree": 0}, "on_each_pair's_order": {"agree": 6, "disagree": 0}, "mean_difference": -36.9, "mean_absolute_difference_as_percent_of_the_mean_size": 19.8, "mean_absolute_difference_in_changes_between_members_as_percent_of_their_mean_size": 26.4}, "LDA against r²SCAN": {"on_each_member's_sign": {"agree": 4, "disagree": 0}, "on_each_pair's_order": {"agree": 6, "disagree": 0}, "mean_difference": -40.3, "mean_absolute_difference_as_percent_of_the_mean_size": 21.7, "mean_absolute_difference_in_changes_between_members_as_percent_of_their_mean_size": 28.5}}}]}